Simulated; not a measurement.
{"material": "amorphous AlN", "defect": "interstitial Cl", "method": "These results are calculated by density functional theory, in the hybrid HSE06 unless a key names another functional. The film is modelled by 6 periodic cells, with no surface, which were chosen from 12 for a low energy and a wide gap. First the learned potential PET-MAD-S 1.6 quenched them from the melt at about 100 K/ps, with springs to keep hot anions from pairing. r²SCAN then aged each by keeping whichever of over 100 local disturbances lowered it, and r²SCAN+rVV10 relaxed it to zero stress. Plain r²SCAN then relaxed its atoms once more. Each site is a random hollow of a cell. The film only relaxes about the defect, and isn't melted or annealed with it, so an impurity that was there during growth may be bonded otherwise. The search can move the defect by a bond or more, and to another place at each charge. Our plane-wave PAW DFT code relaxed each charge at fixed volume and spin, first in r²SCAN (500 eV) from distorted starts and from the neighbouring charges' structures, and then in HSE06 (450 eV) from the best of those, at the k-point (¼, ¼, ¼), with Γ too for the band edges. Spin–orbit coupling and zero-point motion are left out. Charged cells have Kumagai and Oba's correction, and vertical levels that of Gake et al., both in our own code, with the film's dielectric constants from perturbation theory in r²SCAN, at Γ in one to three of its cells.", "known_error": "In our tests, mostly on vacancies, H and main-group guests in oxides and nitrides, a site's thermodynamic level in HSE06 moved by 0.05 eV in VASP at the same structures (root mean square), by 0.2 in a cell four times as large, and by 0.2 with 60% more starts, which moved a mean of six sites by 0.1. Most hardly moved, and a few by 1 eV or more. Those starts moved HSE06's vertical levels by 0.4 eV, and formation energies in both HSE06 and r²SCAN by 0.2, apart from two sites in Si₃N₄. Where we compared them, HSE06's gaps of such cells lay from about 1.5 eV under measured ones (SiO₂ and AlN) to about 1 over (Nb₂O₅), so whether a level near an edge is in a real film's gap isn't settled.", "check_against_measurements": "We found no measured level of an identified defect in an amorphous nitride. In HSE06, eleven vertical levels in amorphous oxides were 0.9 eV from measured absorption, photoemission and detrapping energies (root mean square), which misses our bar of 0.6, though an absorption also has the attraction that these leave out. The error in a change was 1.2 eV, against 2.1 for predicting none. HSE06's thermodynamic levels in two silicate glasses failed against redox potentials in melts: under 80% of pairs were in order, and changes were worse than predicting none. A melt compensates each charge and these cells don't, and the errors follow the defect's charge, by about 1 eV for each unit.", "definitions": "A level is the Fermi level at which two relaxed charges are equal in energy, whatever barrier lies between them. A vertical level keeps the atoms of its first charge, and has no attraction between electron and hole. Each method's edges are its own highest filled and lowest empty levels of the same cell with nothing added. They can be tail states, and they and the film's own traps can lie on the miscoordinated atoms that a fast quench leaves. U is the level at which a charge gains an electron less that at which it loses one. It is given only at sites where every carrier is on or beside the defect, so its mean needn't be the difference of the mean levels. A carrier counts as spread if under about half of it lies in a sphere of 15 atoms' volume. So small a cell can't hold a shallow, hydrogen-like state. A state with no unpaired electron is spin-restricted. Each method has its own state of each charge, which is the lowest that it found, except that one with a spread carrier has to be 0.7 eV lower to count, and one with a carrier trapped elsewhere 0.5 eV. Charges that weren't tried can be lower, as the film itself can trap further carriers. A bond is any contact within 0.45 Å of the covalent radii's sum that no third atom bridges at over 80°. Formation energies have the Fermi level at the method's own valence edge, and exchange atoms with Cl₂ molecules. They leave out what the glass itself gained, where undoing the defect shows a gain. An atom's spin or share is that in its Voronoi cell.", "charges_tried": ["+1", "0", "−1"], "site": "5 of 6", "place_angstrom": [1.77, 2.37, 0.11], "the_host_cells_atoms_by_number_of_bonds_in_r2scan": {"Al": {"3": 2, "4": 50, "5": 2}, "N": {"3": 3, "4": 48, "5": 3}}, "structure_before_relaxing_made_from_the_r2scan_host": {"lattice_angstrom": [[10.479, -0.015, 0.032], [-0.015, 10.631, 0.062], [0.032, 0.062, 10.522]], "positions_angstrom": {"Al1": [3.15, 1.69, 5.89], "Al2": [1.75, 6.84, 5.74], "Al3": [10.29, 4.78, 3.6], "Al4": [6.52, 10.63, 10.24], "Al5": [8.08, 7.09, 2.48], "Al6": [2.25, 2.77, 8.8], "Al7": [0.48, 4.71, 6.62], "Al8": [5.97, 8.87, 3.47], "Al9": [9.98, 8.97, 7.02], "Al10": [8.47, 1.55, 9.95], "Al11": [3.83, 9.45, 5.52], "Al12": [2.97, 8.74, 2.9], "Al13": [4.85, 1.46, 7.86], "Al14": [4.55, 6.6, 1.9], "Al15": [8.0, 0.51, 7.07], "Al16": [7.97, 5.59, 5.41], "Al17": [8.32, 9.63, 1.28], "Al18": [0.63, 9.84, 2.33], "Al19": [9.01, 6.24, 8.34], "Al20": [2.17, 10.35, 8.19], "Al21": [5.87, 0.84, 5.16], "Al22": [10.29, 8.22, 10.36], "Al23": [2.81, 4.69, 3.76], "Al24": [1.4, 5.69, 9.27], "Al25": [7.61, 2.98, 6.95], "Al26": [4.69, 9.55, 8.3], "Al27": [9.5, 5.53, 0.59], "Al28": [3.67, 4.59, 6.86], "Al29": [9.61, 3.19, 1.52], "Al30": [6.46, 1.45, 2.33], "Al31": [1.29, 6.65, 1.68], "Al32": [5.45, 3.51, 4.5], "Al33": [6.77, 8.62, 6.18], "Al34": [7.8, 8.93, 8.92], "Al35": [0.27, 1.67, 6.6], "Al36": [8.44, 10.18, 4.32], "Al37": [1.11, 10.14, 5.19], "Al38": [10.3, 7.6, 4.13], "Al39": [8.29, 2.49, 4.54], "Al40": [2.15, 4.25, 1.29], "Al41": [4.29, 5.2, 9.83], "Al42": [3.2, 1.28, 3.08], "Al43": [3.3, 7.14, 7.7], "Al44": [6.4, 7.1, 0.09], "Al45": [0.46, 1.57, 3.57], "Al46": [6.67, 4.56, 1.71], "Al47": [0.76, 0.87, 0.32], "Al48": [4.6, 3.0, 1.59], "Al49": [9.87, 3.48, 9.01], "Al50": [4.78, 6.69, 4.98], "Al51": [6.12, 6.61, 7.74], "Al52": [3.08, 8.1, 10.41], "Al53": [7.17, 4.3, 9.81], "Al54": [3.65, 0.27, 0.32], "N55": [0.52, 8.19, 5.66], "N56": [8.35, 9.56, 6.15], "N57": [5.46, 4.02, 0.19], "N58": [6.38, 1.46, 6.85], "N59": [1.44, 0.96, 2.08], "N60": [7.03, 8.83, 0.12], "N61": [2.55, 4.32, 9.96], "N62": [4.51, 6.86, 0.05], "N63": [4.45, 1.88, 4.63], "N64": [1.21, 5.18, 4.79], "N65": [0.7, 3.12, 7.72], "N66": [4.61, 1.12, 1.71], "N67": [10.1, 2.3, 10.51], "N68": [3.46, 7.63, 5.92], "N69": [1.12, 8.05, 2.85], "N70": [10.17, 9.85, 0.72], "N71": [7.52, 0.82, 0.94], "N72": [9.23, 7.23, 1.07], "N73": [8.23, 4.23, 0.87], "N74": [10.2, 10.42, 3.93], "N75": [2.76, 10.07, 4.18], "N76": [8.03, 3.07, 8.78], "N77": [2.99, 3.21, 2.56], "N78": [7.16, 3.85, 5.32], "N79": [7.3, 1.01, 3.95], "N80": [6.04, 3.28, 2.76], "N81": [4.96, 0.36, 9.4], "N82": [1.91, 5.82, 7.39], "N83": [6.17, 8.52, 7.93], "N84": [3.09, 8.7, 8.66], "N85": [1.46, 1.66, 5.15], "N86": [6.47, 6.35, 1.88], "N87": [8.98, 1.88, 6.21], "N88": [9.02, 6.21, 3.88], "N89": [6.53, 6.78, 5.82], "N90": [3.71, 0.08, 6.93], "N91": [3.1, 9.31, 1.16], "N92": [3.58, 2.82, 7.44], "N93": [2.9, 5.79, 2.19], "N94": [2.22, 0.99, 9.6], "N95": [9.24, 5.37, 6.74], "N96": [5.63, 9.62, 5.1], "N97": [1.43, 7.2, 10.4], "N98": [7.24, 6.08, 9.14], "N99": [9.44, 8.08, 8.59], "N100": [7.76, 8.91, 3.01], "N101": [4.2, 4.88, 5.02], "N102": [8.02, 0.14, 8.86], "N103": [0.66, 10.47, 7.12], "N104": [4.56, 7.74, 3.34], "N105": [0.38, 4.84, 1.72], "N106": [4.53, 5.74, 8.02], "N107": [10.12, 5.24, 9.42], "N108": [9.69, 2.97, 3.39], "Cl109": [1.77, 2.37, 0.11]}}, "gap_in_hse06_ev": 3.39, "gap_in_r2scan_ev": 2.66, "levels": [{"charges": "+1/0", "above_valence_edge_in_hse06_ev": 1.25, "below_conduction_edge_in_hse06_ev": 2.13, "above_valence_edge_in_r2scan_ev": 0.57, "notes_on_hse06": ["Here the spin changes on the atoms beside the Cl, and hardly on the Cl itself."]}, {"charges": "0/−1", "above_valence_edge_in_hse06_ev": 1.68, "below_conduction_edge_in_hse06_ev": 1.71, "above_valence_edge_in_r2scan_ev": 1.18, "notes_on_hse06": ["Here the spin changes on the atoms beside the Cl, and hardly on the Cl itself."]}], "vertical_levels": [{"from_charge": "0", "to_charge": "−1", "above_valence_edge_in_hse06_ev": 2.76, "below_conduction_edge_in_hse06_ev": 0.63}, {"from_charge": "−1", "to_charge": "0", "above_valence_edge_in_hse06_ev": 0.61, "below_conduction_edge_in_hse06_ev": 2.78}], "u_by_charge_in_hse06_ev": {"0": 0.42}, "states_in_hse06": [{"charge": "+1", "unpaired_electrons": 0, "carriers": "on or beside the defect", "lowest_of_the_charges_tried_at_fermi_levels": "below 1.25 eV", "formation_energy_in_hse06_ev": 1.7, "formation_energy_in_r2scan_ev": 2.2, "correction_included_in_hse06_ev": 0.37, "bonds_of_the_added_Cl": "N at 1.74, Al at 2.28 Å", "new_bonds_between_anions": ["N94–Cl109 at 1.73 Å"], "other_minima": [{"uncorrected_energy_over_this_in_hse06_ev": 0.51, "unpaired_electrons": 2, "carriers": "some trapped elsewhere in the film"}], "unpaired_electrons_tried_in_either_method": [0, 2], "starts": {"HSE06": 2, "r²SCAN": 15}, "largest_force_ev_per_angstrom": 0.028, "relaxed_positions_of_atoms_that_moved_over_0.15_angstrom": {"Al6": [2.29, 3.66, 8.28], "Al18": [0.55, 9.8, 2.45], "Al20": [2.17, 10.2, 8.14], "Al24": [1.31, 5.92, 9.29], "Al28": [4.25, 4.5, 6.63], "Al47": [0.63, 0.76, 0.45], "Al54": [3.78, 0.02, 0.47], "N61": [2.58, 4.63, 9.88], "N65": [0.65, 3.22, 7.61], "N70": [10.08, 9.83, 0.84], "N91": [3.29, 9.08, 1.26], "N92": [3.69, 2.91, 7.29], "N94": [2.17, 0.43, 9.84], "N97": [1.37, 7.33, 10.44], "N101": [4.32, 4.9, 4.85], "Cl109": [2.55, 2.05, -0.59]}}, {"charge": "0", "unpaired_electrons": 1, "carriers": "on or beside the defect", "lowest_of_the_charges_tried_at_fermi_levels": "above 1.25 eV and below 1.68 eV", "formation_energy_in_hse06_ev": 2.96, "formation_energy_in_r2scan_ev": 2.77, "bonds_of_the_added_Cl": "Al at 2.22, Al at 2.40, Al at 2.58, Al at 2.66 Å", "atoms_with_most_spin": [{"atom": "N94", "spin": 0.76, "from_the_added_atom_angstrom": 2.4, "bonds": "Al at 1.86, Al at 1.87, Al at 2.03 Å"}, {"atom": "Cl109", "spin": 0.11}], "unpaired_electrons_tried_in_either_method": [1], "starts": {"HSE06": 1, "r²SCAN": 13}, "largest_force_ev_per_angstrom": 0.044, "relaxed_positions_of_atoms_that_moved_over_0.15_angstrom": {"Al6": [2.32, 3.44, 8.52], "Al14": [4.53, 6.75, 1.84], "Al18": [0.52, 9.81, 2.45], "Al20": [2.14, 10.1, 8.14], "Al24": [1.3, 5.97, 9.25], "Al28": [4.12, 4.47, 6.67], "Al43": [3.34, 7.0, 7.63], "Al47": [0.69, 0.75, 0.41], "Al54": [3.68, 0.02, 0.45], "N61": [2.56, 4.76, 9.86], "N70": [10.04, 9.85, 0.86], "N82": [1.79, 5.94, 7.4], "N84": [3.14, 8.53, 8.59], "N91": [3.39, 9.04, 1.28], "N94": [2.03, 0.04, 9.84], "N97": [1.36, 7.37, 10.44], "N101": [4.3, 4.88, 4.89], "N106": [4.62, 5.67, 7.92], "Cl109": [2.85, 2.16, -0.23]}}, {"charge": "−1", "unpaired_electrons": 0, "lowest_of_the_charges_tried_at_fermi_levels": "above 1.68 eV", "formation_energy_in_hse06_ev": 4.64, "formation_energy_in_r2scan_ev": 3.94, "correction_included_in_hse06_ev": -0.03, "bonds_of_the_added_Cl": "Al at 2.22, Al at 2.38, Al at 2.43 Å", "unpaired_electrons_tried_in_either_method": [0], "starts": {"HSE06": 1, "r²SCAN": 9}, "largest_force_ev_per_angstrom": 0.019, "relaxed_positions_of_atoms_that_moved_over_0.15_angstrom": {"Al6": [2.32, 3.38, 8.56], "Al14": [4.46, 6.94, 1.76], "Al18": [0.49, 9.83, 2.45], "Al20": [2.12, 10.09, 8.21], "Al24": [1.31, 5.97, 9.24], "Al28": [4.11, 4.43, 6.66], "Al40": [2.21, 4.37, 1.21], "Al43": [3.36, 6.97, 7.62], "Al47": [0.75, 0.68, 0.36], "Al54": [3.63, -0.02, 0.44], "N61": [2.55, 4.75, 9.85], "N62": [4.55, 6.9, -0.11], "N70": [10.0, 9.87, 0.89], "N82": [1.78, 5.94, 7.4], "N84": [3.16, 8.5, 8.51], "N91": [3.56, 8.93, 1.32], "N94": [2.01, -0.16, 9.9], "N97": [1.35, 7.37, 10.43], "N101": [4.3, 4.87, 4.89], "N106": [4.64, 5.63, 7.9], "Cl109": [2.98, 2.18, -0.18]}}]}